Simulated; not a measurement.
{"formula": "CrRhIr6", "space_group": "P4/mmm", "property": "plasma frequency and Fermi velocity", "method": {"name": "r²SCAN", "program": "The DFT code and BoltzTraP2 26.3.1", "known_error": "In our tests on 28 metals, its plasma frequencies missed the measured ones by 13% in the median and were mostly too high, most of all in the magnets Fe and FeSn, at 1.7 and 2.6 times the measured."}, "notes": ["BoltzTraP2 interpolated the bands from 1539 irreducible k-points. The sums over the Fermi surface are at 300 K, without spin–orbit coupling. The plasma frequency is Drude's, unscreened. All electrons are taken to have one mean free path λ, which isn't calculated. Correlations that make electrons heavier are left out.", "These are the figures of the magnetic order that is given, and can change much with that order.", "The remaining notes are on the crystal's structure and ground state.", "r²SCAN puts the magnetic metals Cr, Fe and Co too low in energy beside many of their compounds, so one that has been made can seem unstable, most of all where that element is among its competing phases.", "r²SCAN can give a metal moments that are too large, or that the real one lacks, and can choose the wrong order."], "structure": {"cell": {"a": 3.819, "c": 7.647}, "sites": [["Cr", "1a", 0, 0, 0], ["Rh", "1b", 0, 0, 0.5], ["Ir", "1c", 0.5, 0.5, 0], ["Ir", "1d", 0.5, 0.5, 0.5], ["Ir", "4i", 0, 0.5, 0.2473]], "relaxed_in": "r²SCAN", "starting_structure": "a calculated one from the Alexandria database"}, "values": {"plasma_frequency_eV": 5.84, "rms_fermi_velocity_1e5_m_per_s": 4.76, "resistivity_times_mean_free_path_1e-16_ohm_m2": 7.51, "lowest_plasma_frequency_eV": 4.34, "highest_plasma_frequency_eV": 6.46, "resistivity_times_mean_free_path_along_best_axis_1e-16_ohm_m2": 6.3, "resistivity_times_mean_free_path_along_worst_axis_1e-16_ohm_m2": 12.3}, "ground_state": {"method": "r²SCAN", "program": "dft", "energy_above_hull_meV_per_atom": 18, "magnetic_order": "antiferromagnetic"}, "notes_on_the_results": {"notes": ["The plasma frequency is 6.46 eV in the ab plane and 4.34 along c, with a root mean square of 5.84. On their own k-mesh, these sums have 0.80 states per eV and atom at the Fermi level.", "The resistivity times λ is 6.30 × 10⁻¹⁶ Ω m² in the ab plane and 12.3 along c, with a harmonic mean of 7.51."]}, "run_times": {"this_property": ["r²SCAN single point with band energies, 14 runs (16 atoms, 392 k-points, spin-polarised): from 28 s (bands at 45 k-points) to 76 s (bands at 320 k-points) on 16 vCPUs (AMD EPYC), summing to 14 min.", "BoltzTraP2, band interpolation and Boltzmann transport, 5 runs (16 atoms): from 9 s (40 bands, 98 irreducible k-points) to 39 s (40 bands, 1,539 irreducible k-points) on 4 vCPUs (AMD EPYC), summing to 83 s.", "Together these used 3.9 vCPU-hours."]}}